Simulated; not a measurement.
{"formula": "BaRh2GaGe", "space_group": "I4mm", "property": "orbital make-up of the electronic states", "method": {"name": "r²SCAN, with Löwdin's projections of the states", "program": "our DFT code", "known_error": "In our tests on 61 crystals, our DFT code and VASP agreed within 0.05 eV on a centre and 1 point on a share nine times in ten, but another choice of orbitals often changes a share by 10 to 60% of itself, and typically moves a centre by 0.1 eV, or by 0.3 for an early metal's d and 0.7 for a metal's p."}, "notes": ["Our DFT code projects the states on free atoms' orbitals, made orthogonal by Löwdin's method, and our own script averages over energy, so counts and shares are approximate.", "A shell's centre is the mean energy of the middle 80% of its filled states, over all its element's atoms, and its marks are the means around their 10% and 90% points. Its count includes its share of the bonds, so a formally empty shell has one too.", "Energies are from the Fermi level, and states are counted down to −12 eV, or −17 for Ba 5p, Ga 4s, Ga 4p, Ge 4s and Ge 4p. A shell may have gaps between its marks, so its centre is a mean and needn't be a level. Weight in a distant band can pull a mark far out, and the centre too.", "Densities of states are of both spins, and are converged to about 5%, except beside narrow peaks and in dips. Those at the Fermi level are averaged over about 0.1 eV, so beside a steep edge they take in its tail.", "The rest of the states lies in shells that aren't named, such as most elements' outer s, or in no orbital, as between the atoms. Most metals' empty p shells aren't projected on, so their neighbours' counts and shares take in part of that weight.", "The empty d shell of Ba is projected on for the shares, and not for the counts.", "The d shell of Ba is wide enough to take in part of the neighbours' states, so its weight at the Fermi level can be too high.", "These states are calculated without spin–orbit coupling, which would split Ba 5p."], "structure": {"cell": {"a": 4.294, "c": 11.458}, "sites": [["Ba", "2a", 0, 0, 0], ["Rh", "4b", 0, 0.5, 0.2462], ["Ga", "2a", 0, 0, 0.3505], ["Ge", "2a", 0, 0, 0.6475]], "relaxed_in": "r²SCAN", "starting_structure": "a calculated one from the Open Quantum Materials Database"}, "values": {"filled_shells": {"Ba 5p": {"electrons_per_atom": 5.9, "centre_eV": -13.39, "lower_mark_eV": -13.7, "upper_mark_eV": -12.5}, "Rh 4d": {"electrons_per_atom": 8.4, "centre_eV": -2.49, "lower_mark_eV": -4.3, "upper_mark_eV": -1.2}, "Ga 4s": {"electrons_per_atom": 1.4, "centre_eV": -6.36, "lower_mark_eV": -7.2, "upper_mark_eV": -1.9}, "Ga 4p": {"electrons_per_atom": 2.2, "centre_eV": -2.47, "lower_mark_eV": -6.3, "upper_mark_eV": -0.5}, "Ge 4s": {"electrons_per_atom": 1.5, "centre_eV": -8.82, "lower_mark_eV": -9.5, "upper_mark_eV": -4.2}, "Ge 4p": {"electrons_per_atom": 2.9, "centre_eV": -3.01, "lower_mark_eV": -5.0, "upper_mark_eV": -0.7}}, "states_at_the_fermi_level_per_eV_per_atom": 0.34, "mean_states_per_eV_per_atom_in_ranges_from_the_fermi_level": {"−1.5 to 0 eV": 0.63, "−0.3 to 0 eV": 0.46, "0 to 0.3 eV": 0.26, "0 to 1.5 eV": 0.51}, "shares_at_the_fermi_level_percent": {"Rh 4d": 35, "Ba 5d": 21, "Ge 4p": 17, "Ga 4p": 15, "Ga 4s": 4, "Ge 4s": 2, "the rest": 6}, "states_at_the_fermi_level_per_eV_per_atom_of_its_element": {"Ba 5d": 0.37, "Rh 4d": 0.3, "Ga 4s": 0.061, "Ga 4p": 0.25, "Ge 4s": 0.036, "Ge 4p": 0.29}}, "ground_state": {"method": "r²SCAN", "program": "our DFT code", "energy_above_hull_meV_per_atom": 10, "magnetic_order": "none"}, "notes_on_the_results": {"notes": ["Within 1.5 eV of the Fermi level the density of states, per eV and atom and averaged over about 0.1 eV, is highest (1.46) at −1.30 eV. Within 1.5 eV of the Fermi level it is lowest (0.22) at +0.30 eV."]}, "run_times": {"this_property": ["Our DFT code, r²SCAN single point with density of states, 2 runs (5 atoms, 9×9×9 k-mesh, 16×16×16 k-mesh for the density of states): 58 to 60 s each on 4 vCPUs (AMD EPYC).", "Of these, the runs added for the analysis of the shells (methods run: r²SCAN) used 3.9 vCPU-minutes.", "Of these, the runs added for the analysis of the Fermi level (methods run: r²SCAN) used 4.0 vCPU-minutes.", "A calculation may also rest on runs that weren't added for it."]}}